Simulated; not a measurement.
{"formula": "LiSc2NbN4", "space_group": "Fmm2", "property": "relaxed structure and formation energy", "method": {"name": "r²SCAN", "program": "dft", "known_error": "On compounds other than oxides and halides in our tests, it missed measured formation enthalpies by 0.06 eV per atom and volumes by 1.6% on average. Its competing phases and elements may have used any of our builds. Put on one zero, their energies agreed within 0.13 meV per atom in nine of ten, but about one magnetic run in fifty ended in another state."}, "notes": ["A learned potential took the relaxation's first steps, and DFT finished it. No distortion of lower symmetry was looked for, except any that an order of spins or orbitals brings, so the crystal may be unstable against one.", "The hull is built from a list of measured and predicted phases of these elements, in the same method. Most of those were relaxed by a learned potential and then loosely by DFT, which in a few left the potential's cell as it was.", "In our tests the cohesive energies of 22 transition metals missed by 0.4 eV per atom on average, and a compound carries its elements' errors in proportion.", "A label such as N1 counts that element's sites, in the structure's order.", "The formation energy is relative to bcc Li, hcp Sc (ferromagnetic in r²SCAN, unlike the real metal; the moments lower that metal by about 40 meV per Sc atom), bcc Nb and N₂ molecules.", "Our list of phases has no other structure of this formula, so none was compared."], "values": {"formation_energy_eV_per_atom": -1.659, "energy_above_hull_meV_per_atom": 2, "cohesive_energy_eV_per_atom": 6.06, "band_gap_eV": 1.0, "gap_is_direct": false, "least_direct_gap_eV": 1.39, "density_g_per_cm3": 4.67, "volume_Å3_per_atom": 10.93, "magnetic_order": "none", "dimensions_of_bonding": 3, "is_polar": true, "nearest_neighbours_Å": {"Nb–N": 1.97, "Li–N": 2.18, "Sc–N": 2.19}, "neighbours": {"Li": "6 N (2 at 2.18, 2 at 2.22 and 2 at 2.46 Å) [LiN₆ octahedron, uneven bonds, angles 85 to 95°]", "Sc": "6 N (2 at 2.19, 2 at 2.22 and 2 at 2.26 Å), 4 Nb (2 at 3.06 and 2 at 3.25 Å), 4 Sc at 3.11 Å and 4 Li (2 at 3.15 and 2 at 3.16 Å) [ScN₆ octahedron, angles 82 to 96°]", "Nb": "6 N (2 at 1.97, 2 at 2.08 and 2 at 2.44 Å), 3 Li (1 at 2.91 and 2 at 3.11 Å) and 8 Sc (4 at 3.06 and 4 at 3.25 Å) [NbN₆ octahedron, uneven bonds, angles 82 to 99°]", "N1": "1 Nb at 2.08 Å, 4 Sc (2 at 2.19 and 2 at 2.22 Å) and 1 Li at 2.46 Å", "N2": "2 Nb at 1.97 and 2.44 Å, 2 Li at 2.18 and 2.22 Å and 2 Sc at 2.26 Å"}, "lowest_mixture_of_other_formulas": [{"formula": "ScN", "space_group": "Fm-3m", "share_of_atoms": 0.5, "formation_energy_eV_per_atom": -2.18, "structure_is_from": "the Materials Project"}, {"formula": "LiNbN2", "space_group": "Pnma", "share_of_atoms": 0.5, "formation_energy_eV_per_atom": -1.142, "structure_is_from": "the Materials Project"}], "energy_above_that_mixture_meV_per_atom": 2}, "structure": {"cell": {"a": 6.215, "b": 9.044, "c": 6.221}, "sites": [["Li", "4a", 0, 0, 0], ["Sc", "8b", 0.25, 0.25, 0.2488], ["Nb", "4a", 0, 0, 0.4674], ["N", "8c", 0, 0.2284, 0.5023], ["N", "8d", 0.2411, 0, 0.263]], "relaxed_in": "r²SCAN", "before_relaxation": {"source": "a calculated one from the Alexandria database", "space_group": "Fmm2", "cell": {"a": 6.257, "b": 9.08, "c": 6.262}, "sites": [["Li", "4a", 0, 0, 0], ["Sc", "8b", 0.25, 0.25, 0.2482], ["Nb", "4a", 0, 0, 0.4682], ["N", "8c", 0, 0.2304, 0.5017], ["N", "8d", 0.2422, 0, 0.2619]]}}, "notes_on_the_results": {"notes": ["Through its 6 N, Li shares edges with 8 Sc and 4 Nb, and corners with 4 Li (Li–N–Li 175°) and 2 Nb. Through its 6 N, Sc shares edges with 4 Li, 4 Sc and 4 Nb, and corners with 6 Sc (Sc–N–Sc 170 to 175°). Through its 6 N, Nb shares edges with 4 Li and 8 Sc, and corners with 2 Li and 4 Nb (Nb–N–Nb 172°).", "No moments survive from a start with parallel spins.", "The band gap is indirect, from the zone-boundary point k = (1, 0, 0) to Γ. The least direct gap lies at a point near k = (0.01, 0.11, 0). Here k is in the reciprocal axes of the conventional cell.", "At its size, the gap in r²SCAN is typically 20 to 40% too narrow, by our tests, and can be under half the real one."]}, "run_times": {"relaxation_and_ground_state": ["The learned potential PET-MAD, first guess at the structure, which DFT may not use (8 atoms): 11 s on 4 vCPUs (AMD EPYC).", "r²SCAN single point, 2 runs (8 atoms): 18 s (432 k-points) and 20 s (128 k-points, spin-polarised) on 4 vCPUs (Intel Xeon).", "r²SCAN relaxation (8 atoms, 200 k-points, 6 steps): 21 s on 4 vCPUs (Intel Xeon).", "r²SCAN single point with band energies, 3 runs (8 atoms, 245 k-points): from 12 s (bands at 13 k-points) to 31 s (bands at 251 k-points) on 4 vCPUs (Intel Xeon), summing to 58 s.", "Together these used 8.5 vCPU-minutes."]}}